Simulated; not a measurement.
{"formula": "Y2GaSn", "space_group": "P2_1/m", "property": "plasma frequency and Fermi velocity", "method": {"name": "r²SCAN", "program": "The DFT code and BoltzTraP2 26.3.1", "known_error": "In our tests on 28 metals, its plasma frequencies missed the measured ones by 13% in the median and were mostly too high, most of all in the magnets Fe and FeSn, at 1.7 and 2.6 times the measured."}, "notes": ["BoltzTraP2 interpolated the bands from 708 irreducible k-points. The sums over the Fermi surface are at 300 K, without spin–orbit coupling. The plasma frequency is Drude's, unscreened. All electrons are taken to have one mean free path λ, which isn't calculated. Correlations that make electrons heavier are left out."], "structure": {"cell": {"a": 5.996, "b": 4.134, "c": 8.7, "beta": 107.64}, "sites": [["Y", "2e", 0.1977, 0.25, 0.4256], ["Y", "2e", 0.7186, 0.25, 0.9363], ["Ga", "2e", 0.1216, 0.25, 0.7923], ["Sn", "2e", 0.6268, 0.25, 0.2891]], "relaxed_in": "r²SCAN", "starting_structure": "a calculated one from the Open Quantum Materials Database"}, "values": {"plasma_frequency_eV": 3.33, "rms_fermi_velocity_1e5_m_per_s": 4.09, "resistivity_times_mean_free_path_1e-16_ohm_m2": 19.2, "lowest_plasma_frequency_eV": 2.0, "highest_plasma_frequency_eV": 4.71, "resistivity_times_mean_free_path_along_best_axis_1e-16_ohm_m2": 9.65, "resistivity_times_mean_free_path_along_worst_axis_1e-16_ohm_m2": 54.5}, "ground_state": {"method": "r²SCAN", "program": "dft", "energy_above_hull_meV_per_atom": 8, "magnetic_order": "none"}, "notes_on_the_results": {"notes": ["The plasma frequency is 4.71 eV along b, 2.65 at 11° from a and 2.00 at 11° from the normal to the ab plane, with a root mean square of 3.33. On their own k-mesh, these sums have 0.65 states per eV and atom at the Fermi level.", "The resistivity times λ is 9.65 × 10⁻¹⁶ Ω m² along b, 29.3 at 11° from a and 54.5 at 11° from the normal to the ab plane, with a harmonic mean of 19.2."]}, "run_times": {"this_property": ["r²SCAN single point with band energies, 5 runs (8 atoms, 240 k-points): from 8 s (bands at 110 k-points) to 19 s (bands at 708 k-points) on 16 vCPUs (AMD EPYC), summing to 69 s.", "BoltzTraP2, band interpolation and Boltzmann transport, 3 runs (8 atoms, 6 bands): from 3 s (110 irreducible k-points) to 6 s (708 irreducible k-points) on 4 vCPUs (AMD EPYC), summing to 13 s.", "Together these used 19 vCPU-minutes."]}}